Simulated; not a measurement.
{"formula": "Y2AuIn", "space_group": "Amm2", "property": "orbital make-up of the electronic states", "method": {"name": "r²SCAN, with Löwdin's projections of the states", "program": "our DFT code", "known_error": "In our tests on 61 crystals, our DFT code and VASP agreed within 0.05 eV on a centre and 1 point on a share nine times in ten, but another choice of orbitals often changes a share by 10 to 60% of itself, and typically moves a centre by 0.1 eV, or by 0.3 for an early metal's d and 0.7 for a metal's p."}, "notes": ["Our DFT code projects the states on free atoms' orbitals, made orthogonal by Löwdin's method, and our own script averages over energy, so counts and shares are approximate.", "A shell's centre is the mean energy of the middle 80% of its filled states, over all its element's atoms, and its marks are the means around their 10% and 90% points. Its count includes its share of the bonds, so a formally empty shell has one too.", "Energies are from the Fermi level, and states are counted down to −12 eV, or −17 for Y 4d, In 5s and In 5p. A shell may have gaps between its marks, so its centre is a mean and needn't be a level. Weight in a distant band can pull a mark far out, and the centre too.", "Densities of states are of both spins, and are converged to about 5%, except beside narrow peaks and in dips. Those at the Fermi level are averaged over about 0.1 eV, so beside a steep edge they take in its tail.", "The rest of the states lies in shells that aren't named, such as most elements' outer s, or in no orbital, as between the atoms. Most metals' empty p shells aren't projected on, so their neighbours' counts and shares take in part of that weight.", "The d shell of Y is wide enough to take in part of the neighbours' states, so its weight in the filled states and at the Fermi level can be too high.", "These states are calculated without spin–orbit coupling, which would split Au 5d and In 5p."], "caution": "The crystal's structure or ground state is in some doubt; see the notes after the results.", "structure": {"cell": {"a": 4.616, "b": 3.901, "c": 11.44}, "sites": [["Y", "2a", 0, 0, 0], ["Y", "2b", 0.5, 0, 0.2897], ["Au", "2a", 0, 0, 0.7325], ["In", "2b", 0.5, 0, 0.568]], "relaxed_in": "r²SCAN", "starting_structure": "a calculated one from the Alexandria database"}, "values": {"filled_shells": {"Y 4d": {"electrons_per_atom": 2.0, "centre_eV": -1.97, "lower_mark_eV": -5.5, "upper_mark_eV": -0.2}, "Au 5d": {"electrons_per_atom": 9.5, "centre_eV": -4.9, "lower_mark_eV": -5.3, "upper_mark_eV": -4.3}, "In 5s": {"electrons_per_atom": 1.2, "centre_eV": -5.81, "lower_mark_eV": -7.3, "upper_mark_eV": -2.9}, "In 5p": {"electrons_per_atom": 2.7, "centre_eV": -1.85, "lower_mark_eV": -5.1, "upper_mark_eV": -0.4}}, "states_at_the_fermi_level_per_eV_per_atom": 0.63, "mean_states_per_eV_per_atom_in_ranges_from_the_fermi_level": {"−1.5 to 0 eV": 0.71, "−0.3 to 0 eV": 0.67, "0 to 0.3 eV": 0.64, "0 to 1.5 eV": 0.78}, "shares_at_the_fermi_level_percent": {"Y 4d": 65, "In 5p": 17, "Au 5d": 3, "In 5s": 1, "the rest": 15}, "states_at_the_fermi_level_per_eV_per_atom_of_its_element": {"Y 4d": 0.82, "Au 5d": 0.067, "In 5s": 0.014, "In 5p": 0.42}}, "ground_state": {"method": "r²SCAN", "program": "our DFT code", "energy_above_hull_meV_per_atom": 45, "magnetic_order": "none"}, "notes_on_the_results": {"notes": ["Within 1.5 eV of the Fermi level the density of states, per eV and atom and averaged over about 0.1 eV, is highest (1.02) at +0.80 eV. Within 1.5 eV of the Fermi level it is lowest (0.45) at the lower end of that range.", "The remaining notes are on the crystal's structure and ground state.", "Another structure of this formula, one from Alexandria in space group P4/mmm, lies 17 meV per atom below the crystal."]}, "run_times": {"this_property": ["Our DFT code, r²SCAN single point with density of states (4 atoms, 800 k-points, 4,536-point k-mesh for the density of states): 30 s on 16 vCPUs (AMD EPYC)."]}}